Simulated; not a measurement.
{"title": "A matched pair for the selective deposition of Ru: RuO₄, with no inhibitor, on Ru(0001) and on H-terminated SiC", "precursor": "RuO₄ [ruthenium tetroxide]", "co-reactant": "H₂ [hydrogen]", "series": ["Selective deposition: each precursor, with no inhibitor, on two surfaces. The first is bare Ru(0001), and the second is 4H-SiC(0001), with one H on each top Si atom", "Selective deposition: RuO₄ [ruthenium tetroxide], with no inhibitor, on two surfaces. The first is bare Ru(0001), and the second is each member in turn"], "method": "Plane-wave PAW DFT, on periodic slabs. Learned potentials quenched any glass and proposed the poses and paths, and r²SCAN+rVV10 refined the lowest, so it gives the structures, bond lengths and charges. The other functionals' energies are single points on those structures, with hybrids only where the slab has a gap. A lower pose or path may exist, and only a few sorts of first reaction were searched.", "known_errors": "Such calculations failed our test of whether they predict a measured selectivity. A kinetic rule, which we fixed beforehand, turned their energies into a call of growth on one surface, on the other, or with no selectivity. It was right for 22 of 50 published cases (44%), where always saying “no selectivity” is right for 25. Of the 25 selective cases it got 6 and had 3 backwards, and it called 9 of the other 25 selective. Where all the functionals agreed it was right for 19 of 38. On 24 further cases it got 11, as does that same guess. This tests the slabs, the energies and that rule together, and says nothing of any one energy's accuracy. The simpler comparisons of rates that are given here weren't tested themselves, and neither they nor the methods' agreement should be read as a forecast of whether or where a film grows. Each surface is one small, ideal patch, which is taken to stay as it is. A rate is that of the most reactive site that was found, however scarce, so a face with few such sites can seem as reactive as one with many. Steps, grain boundaries, dirt, later reactions, the precursor's decomposition in the gas and the growth of nuclei are left out, so a ratio of first steps' rates isn't a film's selectivity. This method's transition states missed our check against measurements: r²SCAN+rVV10 put 18 of 19, mostly of small molecules on silicon and metals, lower against the gas than experiments do, and was off by 0.38 eV on average (76% of their mean size, or 3.7 decades in a rate at 250 °C), and rev-vdW-DF2 by 0.30 eV (59%). A second check judged r²SCAN+rVV10's mean errors by pass marks that we fixed beforehand. Its measurements are mostly of small molecules, and its desorptions mostly of weakly bound ones, near 200 K. The 55 free-energy barriers to desorption from metals were 22% off, mostly too high, which passes, but is no better than guessing one value for all (rev-vdW-DF2 was 30% off, mostly too low, and misses). Without Au and Ag r²SCAN+rVV10's error is 32%, which would miss. The 31 on bare oxides and graphite were 18% off, which passes (rev-vdW-DF2 was 29% off, and misses). The 20 prefactors of desorption were 1.5 decades off, mostly too high, which only just passes, but is no better than guessing one value for all. The 16 free-energy barriers to a first reaction on metals were 26% off, mostly too low, which misses (rev-vdW-DF2 was 26% off, mostly too low, and misses). The 14 free-energy barriers to a layer's decomposition on metals were 51% off, mostly too high, which misses, and is no better than guessing one value for all (rev-vdW-DF2 was 50% off, and misses). The worst was four times too high, in a perfect layer that left its fragments no free site, and 3 more layers gave no value. The 10 chances that a precursor reacts at a collision were 4.2 decades off, too high in 8, which misses, and is no better than guessing one value for all (rev-vdW-DF2 was 4.0 decades off, too high in 8, and misses). About half of those references are our estimates from the dose that saturates a face, whereas the calculation is for its best site. The 12 chances that H₂ or CH₄ reacts at a collision with a metal were 1.6 decades off, too high in 12, which passes (rev-vdW-DF2 was 1.0 decades off, too high in 10, and passes). The 43 full layers' densities were 27% off, which misses. On metals the outcome was right for 42 of 43 molecules that react on heating, and 18 of 27 that leave whole, which misses. Another 5 of its slowest cases hadn't ended. No rate was checked for a precursor of Mo, Ru or Hf, on a native oxide, or for any precursor on a layer.", "definitions": "Energies are electronic ones, in eV, with no zero-point term. A binding energy, a top and a reaction energy count from the surface and the molecule apart, and are negative where they lie lower. A reaction's top is its highest saddle, or what stands in for one, and its products may lie higher still. Its barrier is that top above the whole molecule's bound state, as it's given. No barrier was searched between that state and the gas or a path's start, so the desorption barrier is taken as the binding's size. A reaction's values are those of the site where its path was followed, and its product may lie lower at another. A table of the fastest reaction's rates takes each method's own fastest at each temperature. A star marks what is bound to the surface, and ·H a molecule or ligand that has taken up a hydrogen.", "rates": {"about": "Rates are by transition-state theory, from each named method's energies on r²SCAN+rVV10's structures, with a value for each temperature. The spread is the range of the methods' logarithms. rev-vdW-DF2 and optB88-vdW are close kin, so their agreement shows little. Gases are ideal, with their translation, rigid rotation, symmetry number and spin. Calculated vibrations are r²SCAN+rVV10's harmonic ones, of the whole molecule and of the surface's light atoms that it engages. A small imaginary one counts as real, and any under 50 cm⁻¹ is raised to that. Estimated vibrations come from a rule of ours, which turns a gas's rigid motions into soft vibrations and is fitted to calculated ones, so their prefactors are only typical ones. On 919 calculated states, most of them outside that fit, it misses the free energy's thermal part by 12% on average (about 13-fold in a rate at 280 °C), and by far more with bulky ligands, so it's shifted to match a like calculated state where there is one. Every site is taken to cover 0.2 nm², to match the calculated one, to ignore its neighbours and to trap each molecule that strikes it while it's empty. Desorption follows from that by detailed balance. “At once” marks a constant over kT/h, about 10¹³ s⁻¹, where this theory fails and no spread is given. A reaction's rate is how fast an unreacted site is converted for good, if that were its only reaction. A product can fall back until its by-product leaves, or until a further step uses it up, which is assumed to take a second. Only the time that a site spends unreacted is counted, unless a reaction's note says otherwise, so a rate can exceed that step's. An H atom that splits off an arriving molecule on a metal is assumed not to return. The rate includes the wait for a molecule, so it can't exceed the collisions, and methods that all reach that limit may still differ on the barrier. Tunnelling, other conformers and a weakly bound molecule's free gliding are left out, so the spread isn't the whole error. These are single steps on an ideal face, and not rates of growth.", "celsius": [150, 250, 350], "pressures_Pa": {"precursor": 10, "co-reactant": 100}}, "surfaces": {"Ru(0001)": {"is": "bare Ru(0001)", "work_function_eV": {"r²SCAN+rVV10": 5.15}}, "H-terminated SiC": {"is": "4H-SiC(0001), with one H on each top Si atom", "note": "It ends on a hexagonally stacked bilayer, which is one of this polytype's two sorts of terrace.", "slab's_band_edges_from_the_vacuum_eV": {"r²SCAN+rVV10": {"highest_filled": -6.14, "lowest_empty": -3.3}, "HSE06-D3(BJ)": {"highest_filled": -6.51, "lowest_empty": -3.08}}}}, "precursor_on_the_clean_surfaces": {"Ru(0001)": {"cell": "1.01 nm², 64 atoms before the gas, 3×3 k-points and 540 eV", "doubts": ["Some of these results are doubtful; see the notes after them."], "whole_molecule": {"held_by": "9 bonds between its O and the face's Ru and 1 bond between its Ru and the face's Ru", "shortest_distances_Å": {"its O to the face's Ru": 2.13, "its Ru to the face's Ru": 2.78}, "its_most_stretched_bond": "Ru–O, by 17%", "bader_charge_of_the_bound_molecule_e": -1.9, "binding_energy_eV": {"r²SCAN+rVV10": -4.76, "rev-vdW-DF2": -4.09, "optB88-vdW": -4.15, "spread": "0.67 eV (14%)"}, "vibrations": "calculated", "desorption": {"log10_prefactor_per_second_at_250_C": 16.8, "log10_rate_constant_per_second": {"r²SCAN+rVV10": [-39.2, -28.5, -21.2], "rev-vdW-DF2": [-31.1, -21.9, -15.7], "optB88-vdW": [-31.9, -22.5, -16.2], "spread": [8.1, 6.6, 5.5]}}}, "fastest_reaction_by_r²SCAN+rVV10_at_250_C": {"equation": "RuO₄ → RuO₃* + O*", "doubts": ["Some of these results are doubtful; see the notes after them."], "sort": "scission of its Ru–O bond", "lengths_at_its_top_Å": {"Ru–O, parting": 2.31}, "bader_charge_of_the_gas's_atoms_at_its_end_e": -2.4, "barrier_eV": "Its top lies below the bound state that is given.", "top_eV": {"r²SCAN+rVV10": -5.26, "rev-vdW-DF2": -4.54, "optB88-vdW": -4.56, "spread": "0.72 eV (14%)"}, "reaction_energy_eV": {"r²SCAN+rVV10": -5.64, "rev-vdW-DF2": -4.83, "optB88-vdW": -4.86, "spread": "0.81 eV (14%)"}, "vibrations": "calculated", "notes_on_the_results": {"doubts": ["One of its bonds parts where no saddle was located, so its saddle is that of another stage.", "Its reaction energy is that of a lower form of the product, to which no way was calculated."]}}, "log10_rate_of_the_fastest_reaction_per_site_per_second": {"r²SCAN+rVV10": [4.3, 4.3, 4.2], "rev-vdW-DF2": [4.3, 4.3, 4.2], "optB88-vdW": [4.3, 4.3, 4.2], "spread": [0.0, 0.0, 0.0]}, "notes_on_the_results": {"doubts": ["The search for poses also met a reacted state (RuO₄ → RuO₂* + O* + O*) at about -6.7 eV in r²SCAN+rVV10, below the bound molecule and every product on the surface that is given. No path to it is given, so the molecule may be held more firmly than these values and rates suggest.", "One of its paths starts from a minimum at about -5.3 eV in r²SCAN+rVV10, which lies below the bound molecule but wasn't counted as whole. A molecule that settles there is held more firmly, and may face higher barriers, than is given."]}}, "H-terminated SiC": {"cell": "0.98 nm², 120 atoms before the gas, 1×1 k-points and 540 eV", "whole_molecule": {"held_by": "no bond or hydrogen bond, going by distances", "shortest_distances_Å": {"its Ru to the face's H": 3.23}, "bader_charge_of_the_bound_molecule_e": -0.05, "binding_energy_eV": {"r²SCAN+rVV10": -0.28, "rev-vdW-DF2": -0.24, "optB88-vdW": -0.33, "HSE06-D3(BJ)": -0.4, "spread": "0.16 eV (57%)"}, "vibrations": "calculated", "desorption": {"log10_rate_constant_per_second": {"r²SCAN+rVV10": [12.8, "at once", "at once"], "rev-vdW-DF2": ["at once", "at once", "at once"], "optB88-vdW": [12.2, 12.7, 13.0], "HSE06-D3(BJ)": [11.4, 12.1, 12.5]}}}, "fastest_reaction_by_r²SCAN+rVV10_at_250_C": {"equation": "Si–H* + RuO₄ → Si–(RuO₄·H)*", "sort": "addition of the face's Si–H to its oxo ligand", "lengths_at_its_top_Å": {"Si–H, parting": 1.62, "H–O, forming": 1.47, "O–Si, forming": 2.76}, "bader_charge_of_the_gas's_atoms_at_its_end_e": -1.45, "barrier_eV": {"r²SCAN+rVV10": 0.5, "rev-vdW-DF2": 0.45, "optB88-vdW": 0.49, "HSE06-D3(BJ)": 0.46, "spread": "0.05 eV (10%)"}, "top_eV": {"r²SCAN+rVV10": 0.22, "rev-vdW-DF2": 0.22, "optB88-vdW": 0.16, "HSE06-D3(BJ)": 0.06, "spread": "0.16 eV (73%)"}, "reaction_energy_eV": {"r²SCAN+rVV10": -3.0, "rev-vdW-DF2": -2.55, "optB88-vdW": -2.68, "HSE06-D3(BJ)": -3.86, "spread": "1.31 eV (44%)"}, "vibrations": "calculated and estimated", "log10_prefactor_per_second_at_250_C": 12.0}, "log10_rate_of_the_fastest_reaction_per_site_per_second": {"r²SCAN+rVV10": [-1.7, -1.1, -0.7], "rev-vdW-DF2": [-1.7, -1.1, -0.7], "optB88-vdW": [-1.0, -0.6, -0.3], "HSE06-D3(BJ)": [0.2, 0.4, 0.5], "spread": [1.9, 1.5, 1.2]}, "other_reactions": [{"equation": "RuO₄ → RuO₃(H)* + O(H)*, with what it took from the face in brackets", "doubts": ["Some of these results are doubtful; see the notes after them."], "r²SCAN+rVV10": {"top_eV": 0.22, "reaction_energy_eV": -4.87}, "notes_on_the_results": {"doubts": ["Its path passes through a minimum at -3.00 eV in r²SCAN+rVV10, and its rate includes the wait there, with another state's vibrations standing in for that minimum's."]}}]}}, "co_reactant_on_the_clean_surface": {"Ru(0001)": {"cell": "1.01 nm², 64 atoms before the gas, 3×3 k-points and 510 eV", "doubts": ["Some of these results are doubtful; see the notes after them."], "whole_molecule": {"held_by": "2 bonds between its H and the face's Ru", "shortest_distances_Å": {"its H to the face's Ru": 1.7}, "its_most_stretched_bond": "H–H, by 28%", "bader_charge_of_the_bound_molecule_e": -0.07, "binding_energy_eV": {"r²SCAN+rVV10": -0.68, "rev-vdW-DF2": -0.51, "optB88-vdW": -0.43, "spread": "0.25 eV (37%)"}, "vibrations": "calculated", "desorption": {"log10_prefactor_per_second_at_250_C": 14.7, "log10_rate_constant_per_second": {"r²SCAN+rVV10": [7.1, 8.5, 9.5], "rev-vdW-DF2": [9.1, 10.2, 10.9], "optB88-vdW": [10.1, 11.0, 11.6], "spread": [3.0, 2.5, 2.1]}}}, "fastest_reaction_by_r²SCAN+rVV10_at_250_C": {"equation": "H₂ → H* + H*", "doubts": ["Some of these results are doubtful; see the notes after them."], "sort": "scission of its H–H bond", "lengths_at_its_top_Å": {"H–H, parting": 1.17}, "bader_charge_of_the_gas's_atoms_at_its_end_e": -0.56, "barrier_eV": {"r²SCAN+rVV10": 0.02, "rev-vdW-DF2": 0.03, "optB88-vdW": 0.04, "spread": "0.02 eV"}, "top_eV": {"r²SCAN+rVV10": -0.66, "rev-vdW-DF2": -0.48, "optB88-vdW": -0.38, "spread": "0.28 eV (42%)"}, "reaction_energy_eV": {"r²SCAN+rVV10": -1.38, "rev-vdW-DF2": -1.17, "optB88-vdW": -1.04, "spread": "0.34 eV (25%)"}, "vibrations": "calculated", "notes_on_the_results": {"doubts": ["By r²SCAN+rVV10 at 250 °C its H could return within a second, so its rate holds only if that H is carried off."]}}, "log10_rate_of_the_fastest_reaction_per_site_per_second": {"r²SCAN+rVV10": [6.3, 6.2, 6.2], "rev-vdW-DF2": [6.3, 6.2, 6.2], "optB88-vdW": [6.3, 6.2, 6.2], "spread": [0.0, 0.0, 0.0]}, "notes_on_the_results": {"doubts": ["The bound molecule has a bond far longer than in the gas (H–H, by 28%), so it's only loosely called whole."]}}}, "comparison": {"about": "These are calculated steps on ideal slabs, and no forecast of whether or where a film grows, even where the methods agree. A rule that we built on such steps called 22 of 50 published cases of selective deposition rightly (44%), where always saying “no selectivity” gets 25. What follows comes from the same states as the rates above. The precursor's uptake is how often an empty site gains it for at least a second. Where the bound molecule stays that long, every collision is assumed to count, less any that a calculated saddle before that state turns back. Otherwise it's the collisions times the chance of its likeliest reaction that leaves its central atom there. It has a range where a product can fall back or carry that atom off, or where the whole molecule, if it ignored its neighbours, would fill most sites but leaves within a second, as the further step that uses that state up takes a second or no time. Where r²SCAN+rVV10 has a by-product leave within that second, its calculated exit is the further step, and gives no range.", "log10_of_the_precursor's_uptake_on_Ru(0001)_over_that_on_H-terminated SiC": {"r²SCAN+rVV10": [6.0, 5.4, 4.9], "rev-vdW-DF2": [6.0, 5.4, 4.9], "optB88-vdW": [5.3, 4.8, 4.5], "spread": [0.7, 0.6, 0.4]}, "at_250_C": "By r²SCAN+rVV10, on Ru(0001) the precursor binds by 4.8 eV and stays, and is assumed to be taken up at every collision, which is an upper limit, as any barrier on its way in is left out. On H-terminated SiC the precursor is taken up by reacting (RuO₄ → RuO₃(H)* + O(H)*, with what it took from the face in brackets), at about 10^-1 s⁻¹. On H-terminated SiC the uptake is that into a deep minimum on that path, from which the rest of the reaction can be far slower. Its calculated uptake is at least tenfold faster on Ru(0001) by all 3 methods."}}